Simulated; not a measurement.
{"formula": "NpTe", "space_group": "Pm-3m", "property": "optical response and colour of a metal", "method": {"name": "r²SCAN+rVV10", "program": "dft", "known_error": "In our tests on 21 metals, its reflectance near 633 nm missed the measured one by 4 percentage points in the median, but by 19 to 28 in copper, TiN and AuAl₂, and in an earlier test by 38 in VN."}, "notes": ["The spectrum is that of independent particles, without local fields or spin–orbit coupling. The free electrons' damping isn't calculated, but taken as 0.1 eV. The transitions between bands are smeared by 0.1 eV, and their lifetimes, which would smooth peaks and dips, are left out.", "A reflectance is a flat surface's at normal incidence, and the colour is that of its mirror reflection in daylight. They and ε are means over polarisations. The film is free-standing and has that mean ε, and the sunlight is AM1.5G. The sphere is far smaller than the wavelength, and a value for a range is a mean over photon energy. The dip is the lowest clear local minimum from 390 to 750 nm, and its place is only rough.", "These are the figures of the magnetic order that is given, and can change much with that order. The plasma energy and colour can be far off if the moments are false. Correlation, which makes the electrons of a narrow f band heavier, is left out, so the real plasma energies are probably lower. Its magnetic order, with its orbitals, has less symmetry than the structure, and so adds to any difference between polarisations. Domains, or warmth, would average that part out. r²SCAN+rVV10 misplaces the f levels of Np, so the transitions from or to them are unreliable.", "The lowest plasmon is taken as the first energy at which ε₁ rises through zero with an ε₂ under 2, or under 5 if that zero is sharp. The strongest peak of energy loss can lie far higher. Over 8 eV ε₁ often grazes zero, so the plasmon can be many eV wide, and another zero could have counted. Its energy hasn't been tested against measurement.", "The remaining notes are on the crystal's structure and ground state.", "A real form can lie above another if it is made at high pressure or temperature. DFT can also misrank two forms, as r²SCAN puts rutile above anatase, and hcp Co above bcc.", "A partly filled 5f shell has several states in r²SCAN, and a calculation can end in one that is up to 0.1 eV per atom above the lowest, with another gap and another ranking of the magnetic orders. In our tests, r²SCAN's volumes for metals with moments on uranium, plutonium or americium ran from 6% too small to 15% too large.", "The ground state's moments on neptunium are the spins alone, without the orbital moments that spin–orbit coupling brings. The real moments on neptunium, and their order, may be quite different, and in many such metals they vanish.", "DFT can miss strong correlation in the 5f bands of neptunium, so the real states at the Fermi level may be quite different.", "r²SCAN+rVV10 can give a metal moments that are too large, or that the real one lacks, and can choose the wrong order."], "caution": "The crystal's structure or ground state is in some doubt; see the notes after the results.", "values": {"unscreened_plasma_energy_of_free_electrons_eV": 2.78, "polarisation_of_plasmon_and_onset": "in the direction in which the crystal conducts best", "lowest_plasmon_eV": 14.98, "interband_onset_eV": null, "reflectance_percent": {"450 nm": 35, "550 nm": 33, "633 nm": 31, "650 nm": 31}, "permittivity_at_633_nm": {"ε1": 7.4, "ε2": 7.1}, "dip_in_reflectance": {"wavelength_nm": 650, "reflectance_percent": 31}, "interband_ε2": {"0.5 eV": 19, "0.75 eV": 13, "1 eV": 11, "1.25 eV": 11, "1.5 eV": 11, "2 eV": 7.2, "3 eV": 8.2, "5 eV": 13}, "colour_CIELAB": {"L*": 64, "a*": 0, "b*": -1, "C*": 1}, "sunlight_absorbed_by_an_opaque_piece_percent": 63, "daylight_through_a_10_nm_film_percent": 45, "width_of_hyperbolic_range_eV": null, "absorption_of_a_small_sphere_in_water_um2_per_um3": {"400 to 700 nm": 11, "700 to 1350 nm": 7.6}, "mean_interband_ε2_from_800_to_2500_nm": 12}, "structure": {"cell": {"a": 3.826}, "sites": [["Np", "1a", 0, 0, 0], ["Te", "1b", 0.5, 0.5, 0.5]], "relaxed_in": "r²SCAN+rVV10", "starting_structure": "a calculated one from the Materials Project"}, "ground_state": {"method": "r²SCAN+rVV10", "program": "dft", "energy_above_hull_meV_per_atom": 27, "magnetic_order": "ferromagnetic"}, "notes_on_the_results": {"notes": ["The free electrons' plasma energy is 2.78 eV (2.9 at 45° from b, 2.9 at 35° from a and 2.6 at 55° from c). The plasmon is given for light polarised in the direction in which the crystal conducts best. That polarisation's ε₁ first rises through zero at 0.81 eV, but with an ε₂ of 14 that is too damped to count as a plasmon. The lowest zero that is sharp, or has little loss, is the plasmon at 14.98 eV.", "Up to 8 eV, the mean ε₂ of the transitions between bands has a local peak of 15 at 4.6 eV. For light polarised in the direction in which the crystal conducts best, the ε₂ of the transitions between bands is already over 1 at 0.3 eV, the lowest energy that is looked at, so no onset is given. A clear window, in which it stays under 1 just above the plasmon, is looked for only where the plasmon lies under 5 eV.", "At 633 nm, depending on the polarisation, the reflectance runs from 30 to 33%, a contrast of 3 points.", "Between 0.5 and 5 eV, a small sphere of it in water absorbs with its most prominent peak at 1.76 eV, where its cross-section for each volume is 11 μm² per μm³ and ε is 4.2 + 8.8i for the polarisation that absorbs most. By 5 eV that cross-section has risen further, to 37. The sphere's plasmon needs ε₁ near −3.5 and a small ε₂.", "From 5.88 eV to 6.05 eV, ε₁ is negative for one polarisation and positive for another. But to count as hyperbolic it has to be larger in size than ε₂ in both, and no such range is 0.05 eV wide. Within that stretch it comes nearest at 5.94 eV, where ε is −0.64 + 12i at 35° from c and 0.57 + 12i at 55° from b.", "The order of its spins splits polarisations that the structure makes alike, so its contrast between polarisations and any hyperbolic range may owe something to that order, and aren't given as values.", "The remaining notes are on the crystal's structure and ground state.", "The crystal lies 27 meV per atom above another structure of this formula, one from the Materials Project in space group Fm-3m.", "A distortion to a lower symmetry strains the crystal by up to 1.1%, which is averaged out in the structure that is given."]}, "run_times": {"this_property": ["r²SCAN+rVV10 single point with independent-particle optics (2 atoms, 4,000 k-points, 29 empty bands, spin-polarised): 45 min on 4 vCPUs (AMD EPYC)."]}}